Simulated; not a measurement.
{"property": "adsorption energy", "adsorbate": "AsH3", "adsorbate_name": "arsine", "adsorbate_formula": "H3As", "surface": "bare RuAl(110)", "series": ["Adsorption of the hydrides of Ge, As, Se and Br on bare RuAl(110), changing the element", "Adsorption of the hydrides of group 15 on bare RuAl(110), changing the element", "Adsorption of the compounds MH3 on bare RuAl(110), changing the central atom M", "Adsorption of AsH3 on bare silicides and aluminides, changing the compound"], "definition": "The energy of the slab with one adsorbate, less those of the relaxed clean slab and the free adsorbate, so that a negative one means binding. It has no zero-point, thermal or spin–orbit term.", "method": "Plane-wave PAW DFT, with a dipole correction and Gaussian smearing of 0.2 eV, extrapolated to none. r²SCAN+rVV10 relaxed the slabs at a cutoff of 570 eV with a shifted 2×2 mesh, and their energies are single points with a Γ-centred 3×3 mesh. rev-vdW-DF2, vdW-DF2 and RPBE each relaxed the lowest structure and its references again, with no search of its own (so a looser form may be lower in it) and with the slab scaled to its own lattice, at 510 eV (570 for vdW-DF2). The free adsorbate is in a box, at Γ with 0.01 eV of smearing. The DFT code's cutoffs are the middle of a smooth edge, and its single points have its search for lower electronic states. The slab's runs have no spin, though r²SCAN+rVV10 would lower the clean one's free energy at this smearing by 0.04 eV by making it magnetic, which is probably an artefact.", "slab": "The slab was cut from the bulk crystal, with 4 atomic layers. The lowest 2 are held at the bulk's places. Its cell has 32 Ru and 32 Al, and one adsorbate on one side, which is 1.00 per nm².", "search": "The learned potential PET-MAD with D3 and another learned potential proposed poses from 208 starts and 48 further moves. DFT took a few steps in 10 trials, and went on to relax 5. The search was for the whole molecule, and didn't look for its reactions, whose products may lie much lower. Starts were put in contact, so a barrier may lie between the gas and a structure here.", "known_errors": "Against 16 measured energies of NH₃ and small organic molecules on Cu, Ag, Au and Pt, r²SCAN+rVV10 failed our check. It missed them by 0.22 eV on average (31% of their mean), always binding too strongly, and changes between like cases by 0.22 eV (42%). The other methods' errors in the energies were 11% in rev-vdW-DF2, 34% in vdW-DF2 and 55% in RPBE (4 cases). None of those adsorbates had As. Against the RPA on its own structures, on Cu, Ru, Mo and TiN, r²SCAN+rVV10 bound molecules more strongly by 0.42 eV on average (44%, in 38 cases), and atoms and radicals by 0.45 eV (12%, in 17). rev-vdW-DF2 did so by 21% and 13%. In 70 random cases, two searches that were at least as thorough as this one differed by over 0.05 eV in five (by up to 1.2 eV, or about 50%), and in a sixth only one of them found a minimum with the molecule whole. So a lower structure is missed in a few per cent or more. In 25 cases, 1.3 to 2 times the area moved the energy by 0.02 eV on average (1%), and 0.19 at most. On ten metallic faces two more held layers moved CO's and O's energies by 0.06 eV on average (2%), and by 0.13 at most.", "adsorption_energy_eV": {"r²SCAN+rVV10": -1.5, "rev-vdW-DF2": -1.33, "vdW-DF2": -0.83, "RPBE": -0.87}, "agreement": "The 4 functionals agree on the sign. They span 0.67 eV, or 45% of r²SCAN+rVV10's value.", "lower_product_from_another_start": {"about": "So in r²SCAN+rVV10 the whole adsorbate is at best metastable. The barrier to this wasn't calculated and may be high, and other products may lie lower.", "binding": "It is split into AsH (bonded to the surface's Al and Ru) and 2 × H (bonded to the surface's Ru). Within the adsorbate 2 As–H bonds opened.", "energy_from_the_same_zero_eV": {"r²SCAN+rVV10": -3.65, "rev-vdW-DF2": -3.27, "vdW-DF2": -2.13, "RPBE": -2.6}}, "log10_of_the_desorption_rate_per_s": {"about": "Only an estimate, which takes the binding energy for the barrier. Its prefactor of 1e15 per second is assumed, and could be off by two or three powers of ten. Each 0.1 eV of error in the energy is about another, and r²SCAN+rVV10 mostly binds too strongly, so the true rate is probably higher, and may lie outside the range. A reaction may come first.", "150 °C": {"r²SCAN+rVV10": -3, "range_over_the_functionals": [-3, 5]}, "300 °C": {"r²SCAN+rVV10": 2, "range_over_the_functionals": [2, 8]}}, "in_r²SCAN+rVV10": {"geometry": {"about": "A bond here is a distance within 0.4 Å of the sum of two covalent radii, or 0.3 Å with H.", "binding": "Its As is bonded to 1 Ru of the surface.", "bonds_to_the_surface": {"adsorbate As (which had bonds to 3 H) to surface Ru": {"ang": [2.42], "bond_index_ICOBI": [0.49]}}, "height_of_its_lowest_As_over_the_outermost_Al_and_Ru_ang": 2.53, "its_most_changed_bonds_free_and_adsorbed_ang": {"As–H": [[1.516, 1.511], [1.516, 1.512], [1.516, 1.512]]}, "angles_free_and_adsorbed_deg": {"at its bonded As": [[91.4, 91.4, 91.5], [96.0, 96.0, 96.1]]}, "largest_move_in_the_slab_but_for_H_ang": {"Ru": 0.11}, "shortest_distance_to_its_periodic_images_ang": 8.26}, "parts_of_the_energy_eV": {"straining_the_slab": 0.05, "straining_the_adsorbate": 0.04, "joining_the_two_in_those_shapes": -1.59}, "rVV10's_term_within_the_whole_eV": -0.22, "bader_charges_e": {"net_on_the_adsorbate's_atoms": 0.12, "at_its_closest_bonds_before_and_after": {"adsorbate As (which had bonds to 3 H)": [0.75, 0.83], "surface Ru": [-1.84, -1.83]}}, "dipole_of_the_free_adsorbate_debye": 0.24, "work_function_clean_and_covered_eV": [4.82, 4.33], "d_band_centre_of_the_clean_site_from_the_fermi_level_eV": {"Ru": -0.92}, "vibrations": {"about": "Harmonic and unscaled. The slab is fixed but for atoms bonded to the adsorbate (unless 6.5 or more times as heavy as their partner), so some modes are partly the slab's. The zero-point change is with all of it fixed. The adsorbed list has only modes with over 12% of their kinetic energy on the adsorbate. Modes against the surface are rough, and those under 100 cm⁻¹ aren't listed.", "free_per_cm": [2204, 2204, 2187, 1021, 1020, 929], "adsorbed_per_cm": [2184, 2182, 2180, 1007, 1004, 929, 459, 459, 247, 104], "change_of_zero_point_energy_on_adsorption_eV": 0.07}, "other_relaxed_structures": [{"binding": "Its As is bonded to 1 Ru of the surface; 2 of its H are each bonded to 1 Ru of the surface.", "closest_bonds": ["adsorbate As (which had bonds to 3 H) to surface Ru, 2.79 Å", "adsorbate H (which had bonds to 1 As) to surface Ru, 1.93 Å"], "energy_from_the_same_zero_eV": -0.73}], "structure": {"about": "In Å, from the slab's nearest atom, with z along the outward normal.", "cell_ang": [[11.907, 0.0, 0.0], [-5.954, 8.42, 0.0], [0.0, 0.0, 23.0]], "adsorbate": ["As -0.02 -0.01 2.42", "H 0.55 -1.16 3.20", "H 0.68 1.08 3.20", "H -1.33 0.06 3.18"], "nearest_atoms_of_the_slab": ["Ru 0.00 0.00 0.00", "Al 1.49 -2.10 -0.12", "Al 1.49 2.09 -0.12", "Al -1.49 -2.10 -0.12", "Al -1.49 2.10 -0.12", "Ru -3.01 0.00 -0.13", "Ru 3.01 0.00 -0.12", "Ru 0.00 -4.21 -0.13", "Ru 0.00 4.21 -0.13", "Al -1.48 0.00 -2.20"]}}, "as_the_other_functionals_relaxed_it": {"rev-vdW-DF2": {"lattice_longer_by_percent": 0.5, "bond_from_its_As_to_Ru_ang": 2.44}, "vdW-DF2": {"lattice_longer_by_percent": 2.7, "bond_from_its_As_to_Ru_ang": 2.55}, "RPBE": {"lattice_longer_by_percent": 1.5, "bond_from_its_As_to_Ru_ang": 2.46}}, "orbital_levels_from_the_vacuum_eV": {"about": "An empty level within 1.2 eV of the vacuum is left out.", "r²SCAN+rVV10": {"free_adsorbate": {"highest_filled": -7.06}}}, "runs_below": "They are those on the slab with its adsorbate, and any that ran out of memory. The references' had like inputs, and are left out with their warnings. The first steps were stopped after six on purpose, which the DFT code can call a failure.", "run_times": ["relaxations with a learned potential, and not DFT (68 atoms): 27 s on one shared H100.", "search for poses with the learned potential PET-MAD-S 1.6.0 and D3 (68 atoms): 603 s on 16 vCPUs (AMD EPYC).", "r²SCAN+rVV10 first steps from several poses in the DFT code, 3 runs (68 atoms): 276 to 472 s each on 8 vCPUs (AMD EPYC, Intel Xeon).", "r²SCAN+rVV10 relaxation, 3 runs (68 atoms): 45 to 507 s each on 8 vCPUs (AMD EPYC, Intel Xeon).", "r²SCAN+rVV10 forces at displaced structures, for vibrations, in the DFT code, 2 runs (68 atoms): 783 to 1,234 s each on 8 vCPUs (AMD EPYC, Intel Xeon).", "r²SCAN+rVV10 single point, 5 runs (68 atoms): 230 to 523 s each on 8 vCPUs (AMD EPYC, Intel Xeon).", "rev-vdW-DF2 relaxation, 2 runs (68 atoms): 47 to 137 s each on 8 vCPUs (AMD EPYC, Intel Xeon).", "rev-vdW-DF2 single point, 2 runs (68 atoms): 40 to 70 s each on 8 vCPUs (AMD EPYC, Intel Xeon).", "vdW-DF2 relaxation, 2 runs (68 atoms): 113 to 133 s each on 8 vCPUs (AMD EPYC, Intel Xeon).", "vdW-DF2 single point, 2 runs (68 atoms): 73 to 106 s each on 8 vCPUs (AMD EPYC).", "RPBE relaxation, 2 runs (68 atoms): 54 to 148 s each on 8 vCPUs (AMD EPYC).", "RPBE single point, 2 runs (68 atoms): 48 to 66 s each on 8 vCPUs (AMD EPYC, Intel Xeon)."]}